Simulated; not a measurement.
{"formula": "Ta5Sn2Si", "space_group": "I4/mcm", "property": "optical response and colour of a metal", "method": {"name": "r²SCAN", "program": "dft", "known_error": "In our tests on 21 metals, its reflectance near 633 nm missed the measured one by 4 percentage points in the median, but by 19 to 28 in copper, TiN and AuAl₂, and in an earlier test by 38 in VN."}, "notes": ["The spectrum is that of independent particles, without local fields or spin–orbit coupling. The free electrons' damping isn't calculated, but taken as 0.1 eV. The transitions between bands are smeared by 0.1 eV, and their lifetimes, which would smooth peaks and dips, are left out.", "A reflectance is a flat surface's at normal incidence, and the colour is that of its mirror reflection in daylight. They and ε are means over polarisations. The film is free-standing and has that mean ε, and the sunlight is AM1.5G. The sphere is far smaller than the wavelength, and a value for a range is a mean over photon energy.", "The lowest plasmon is taken as the first energy at which ε₁ rises through zero with an ε₂ under 2, or under 5 if that zero is sharp. The strongest peak of energy loss can lie far higher. Over 8 eV ε₁ often grazes zero, so the plasmon can be many eV wide, and another zero could have counted. Its energy hasn't been tested against measurement.", "The remaining notes are on the crystal's structure and ground state.", "r²SCAN puts grey tin, the reference for Sn, about 0.1 eV per atom too far below white tin, the metal (against the real difference in Mehl et al., arXiv:2010.07168). So a metal's formation energy can be about 0.1 eV too high for each Sn atom, as our fit to measured intermetallics also finds, with a wide scatter. That changes its energy above the hull only where elemental Sn is a competing phase."], "values": {"unscreened_plasma_energy_of_free_electrons_eV": 3.21, "least_unscreened_plasma_energy_over_polarisations_eV": 2.79, "polarisation_of_plasmon_and_onset": "along c", "lowest_plasmon_eV": 19.92, "interband_onset_eV": null, "reflectance_percent": {"450 nm": 48, "550 nm": 54, "633 nm": 54, "650 nm": 54}, "permittivity_at_633_nm": {"ε1": 3.6, "ε2": 23}, "interband_ε2": {"0.5 eV": 66, "0.75 eV": 49, "1 eV": 41, "1.25 eV": 30, "1.5 eV": 25, "2 eV": 23, "3 eV": 16, "5 eV": 11}, "colour_CIELAB": {"L*": 78, "a*": 0, "b*": 4, "C*": 4}, "sunlight_absorbed_by_an_opaque_piece_percent": 44, "daylight_through_a_10_nm_film_percent": 21, "width_of_hyperbolic_range_eV": 0.0, "absorption_of_a_small_sphere_in_water_um2_per_um3": {"400 to 700 nm": 13, "700 to 1350 nm": 4.8}, "mean_interband_ε2_from_800_to_2500_nm": 41}, "structure": {"cell": {"a": 10.528, "c": 5.15}, "sites": [["Ta", "4b", 0, 0.5, 0.25], ["Ta", "16k", 0.0691, 0.2122, 0], ["Sn", "8h", 0.1695, 0.6695, 0], ["Si", "4a", 0, 0, 0.25]], "relaxed_in": "r²SCAN", "starting_structure": "a guess, made by putting other elements into another crystal's structure, and relaxing or resizing it with learned potentials"}, "ground_state": {"method": "r²SCAN", "program": "dft", "energy_above_hull_meV_per_atom": 50, "magnetic_order": "none"}, "notes_on_the_results": {"notes": ["The free electrons' plasma energy is 3.21 eV (2.8 across c and 3.9 along c). The plasmon is given for light polarised along c, where the crystal conducts best. That polarisation's ε₁ first rises through zero at 1.70 eV, but with an ε₂ of 26 that is too damped to count as a plasmon. The lowest zero that is sharp, or has little loss, is the plasmon at 19.92 eV.", "For light polarised along c, the ε₂ of the transitions between bands is already over 1 at 0.3 eV, the lowest energy that is looked at, so no onset is given. A clear window, in which it stays under 1 just above the plasmon, is looked for only where the plasmon lies under 5 eV.", "At 633 nm, depending on the polarisation, it reflects 53% across c and 56% along c, a contrast of 3 points.", "The absorption of a small sphere of it in water has no strong, clear peak between 0.5 and 5 eV, but rises to 44 μm² per μm³ by 5 eV. The sphere's plasmon needs ε₁ near −3.5 and a small ε₂.", "From 3.84 eV to 4.92 eV, ε₁ is negative for one polarisation and positive for another, and that is the widest of several such stretches. But to count as hyperbolic it has to be larger in size than ε₂ in both, and no such range is 0.05 eV wide. Within that stretch it comes nearest at 4.12 eV, where ε is 2.8 + 12i across c and −2.7 + 14i along c."]}, "run_times": {"this_property": ["r²SCAN single point with independent-particle optics (16 atoms, 192 k-points, 232 bands, k·p interpolation between the k-points): 84 s on 4 vCPUs (AMD EPYC)."]}}